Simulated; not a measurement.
{"material": "amorphous SiO₂/largely crystalline HfO₂ with an oxide layer of 75% Pa and 25% In", "family": "dipole layers between amorphous silica and largely crystalline hafnia", "design": {"dopant": "In", "codopant": "Pa", "share": 75}, "added_cations_1e14_per_cm2": {"In": 1.81, "Pa": 5.44}, "method": "Learned potentials made this structure. NEP89 quenched the two films, and PET-MAD relaxed them, and then, with every mass set to 25 u, melted the middle of the stack at 5000 K, held it at 3200 K for 4.5 ps, cooled it to 1400 K in 9 ps and then to 100 K, and relaxed it. r²SCAN at 500 eV (PAW, Γ point, dipole correction) then relaxed it for up to 12 steps, towards 0.12 eV/Å. Atoms tagged 0 stayed where the potentials put them, and those tagged 2 moved as one body. The undoped stacks' and crystalline oxides' values were calculated beforehand in the DFT code, with the same PAW files. A threshold shift is the vacuum step of a blank, which is the same stack with a layer of HfO₂, less this stack's.", "check_against_measurements": "This method missed its check: for six elements, differences between mean shifts were 0.32 V off, where 0.25 was allowed and predicting no change gives 0.44. That supports a large change's direction, and not its size. The other quantities are unchecked. No measured shift was compared for In. No measured shift was compared for Pa.", "limits": "There is no silicon channel, gate metal or fixed charge, and the layer was put at the interface by hand. The potentials have no explicit long-range electrostatics. PET-MAD's energies favour large dipoles more than r²SCAN's do, so it probably exaggerates differences between layers. The slab's free faces can set its gap. The melt's height is fixed by an assumed volume for each oxide, which the added thickness mostly repeats.", "note": "This is one small glass. Its step scatters from glass to glass by 0.6 to 1.2 V, depending on the layer, so only the mean of many is a prediction. A state's shares are as the DFT code divides it among the atoms, and another division would give other shares.", "zero_of_the_shifts": "The blank only adds HfO₂ to HfO₂, which should shift nothing, yet its vacuum step lies 0.26 ± 0.05 V from that of the stack with no layer, for an unknown cause. So the zero of these shifts is unsure by about that much, and those from the blank were mostly more negative than the measured ones. This layer's mean shift is negative from the blank and positive from the stack with no layer, so the calculation doesn't show which way it moves a threshold.", "threshold_shift_of_all_cells_V": {"mean": -0.176, "standard_error": 0.06, "cells": 127, "mean_from_the_stack_with_no_layer": 0.085}, "r2SCAN": {"vacuum_step_hafnia_less_silica_eV": -2.051, "slab_gap_eV": 3.032, "highest_filled_state_shares": {"O": 0.94, "Si": 0.02, "Hf": 0.0, "Pa": 0.02, "In": 0.02}, "lowest_empty_state_shares": {"O": 0.12, "Si": 0.0, "Hf": 0.01, "Pa": 0.87, "In": 0.0}, "threshold_shift_V": 0.434, "largest_force_left_eV_per_angstrom": 0.108, "dopants": {"In": {"effective_coordination_number": 4.45, "oxygen_bond_angstrom": 2.097, "share_of_its_oxygens_on_Si": 0.33, "share_of_its_oxygens_on_Hf": 0.44}, "Pa": {"effective_coordination_number": 5.49, "oxygen_bond_angstrom": 2.182, "share_of_its_oxygens_on_Si": 0.1, "share_of_its_oxygens_on_Hf": 0.66}}, "Si_O_Si_bridges": 44, "oxygens_on_one_Si": 8, "O_O_bonds": 0}, "structure_from_the_learned_potentials": {"cell_angstrom": [10.5, 10.5, 30.0], "elements": "O O O O Si O Si O O O O O Si O O Si Si Si O Si Si O O O Si O Si O O Si O O O Si O O O O O Si Si O O Si O O O O O Si Si O O O O O O Si Si O Si O O O Si Si O O Si O O Si O O Hf Hf O O O O O O O O O Hf Hf O Hf O Hf Hf Hf Hf O O Hf O Hf O O O O O O O O Hf Hf O Hf Hf Hf O O O Hf O O O O O O Hf O Hf O O O O O O Hf Hf O O O Hf O O O O Hf Hf O O Pa O O O O O Pa O O O O O O Pa In Pa O O O Pa O O Pa In", "tags": "10110000110111101011100100001110110111110001000101110100000011100101001011211212112221121211122221221211121222221122222121121111121221211112221211111111111111111111111111", "positions_angstrom": [[4.379, 8.452, 10.269], [8.443, 6.073, 7.986], [4.634, 1.448, 10.458], [5.584, 10.188, 12.112], [9.724, 2.888, 8.468], [2.887, 0.908, 8.172], [4.263, 3.494, 7.14], [10.034, 6.24, 5.977], [8.896, 8.777, 9.14], [0.7, 9.24, 10.34], [4.219, 4.968, 6.473], [10.225, 6.448, 10.324], [3.38, 1.869, 9.478], [5.098, 5.949, 10.329], [0.927, 6.272, 12.682], [7.697, 0.242, 5.998], [1.171, 2.91, 11.471], [8.454, 5.959, 6.353], [7.29, 1.741, 11.408], [1.108, 5.981, 11.107], [10.366, 7.171, 13.508], [3.634, 6.554, 8.335], [2.22, 6.694, 6.171], [1.393, 4.416, 10.963], [1.938, 1.7, 7.086], [7.77, 4.581, 5.763], [6.352, 8.117, 6.257], [4.83, 7.526, 6.113], [7.754, 5.551, 10.482], [5.712, 1.337, 11.712], [1.471, 5.064, 16.162], [3.028, 2.708, 6.384], [6.005, 5.627, 12.707], [9.061, 5.655, 9.468], [8.655, 2.882, 7.28], [9.09, 1.802, 9.477], [4.008, 0.315, 14.497], [9.143, 6.294, 14.045], [10.047, 2.618, 11.645], [8.89, 1.607, 11.059], [7.491, 9.409, 8.641], [9.236, 10.458, 5.554], [0.541, 7.594, 8.071], [0.111, 9.66, 11.833], [6.641, 9.567, 5.525], [3.904, 3.24, 8.732], [10.012, 4.357, 9.102], [6.595, 9.91, 9.86], [6.643, 8.289, 7.84], [3.876, 6.925, 9.885], [6.426, 6.177, 11.245], [6.644, 7.793, 11.402], [7.672, 0.173, 7.632], [9.341, 0.149, 11.575], [0.144, 10.117, 7.839], [0.609, 8.67, 5.67], [5.844, 3.1, 6.969], [0.024, 8.908, 8.919], [0.727, 7.261, 6.471], [7.322, 1.73, 5.445], [5.37, 6.207, 14.151], [2.033, 2.022, 10.388], [2.441, 6.738, 10.596], [1.306, 0.767, 5.914], [0.179, 10.134, 6.208], [5.749, 9.049, 10.928], [0.671, 2.4, 7.887], [5.267, 2.227, 12.988], [3.73, 6.478, 6.737], [7.495, 7.1, 5.711], [1.288, 10.288, 12.752], [7.357, 3.101, 6.352], [8.038, 3.394, 13.781], [0.007, 3.655, 18.71], [7.535, 7.078, 24.126], [1.269, 3.586, 20.343], [1.212, 0.929, 15.668], [8.683, 1.828, 24.554], [7.63, 5.28, 20.64], [9.009, 3.58, 22.741], [0.038, 0.017, 18.971], [9.424, 1.377, 17.018], [3.432, 5.325, 24.552], [1.035, 3.576, 22.549], [0.996, 8.828, 24.507], [1.433, 0.113, 20.356], [9.372, 8.736, 18.96], [8.684, 8.826, 24.555], [6.523, 3.588, 20.42], [6.283, 3.58, 22.542], [2.273, 1.068, 13.981], [3.964, 1.86, 19.017], [1.196, 7.058, 20.464], [7.535, 3.578, 24.128], [3.438, 8.832, 24.551], [6.242, 8.83, 24.496], [4.874, 8.83, 23.021], [5.142, 6.959, 18.914], [10.126, 8.829, 23.032], [3.438, 1.829, 24.55], [2.616, 3.518, 18.507], [3.754, 3.578, 22.734], [2.454, 1.92, 20.564], [7.611, 1.826, 20.673], [2.966, 6.619, 17.843], [3.759, 7.079, 22.741], [2.426, 8.684, 20.118], [4.874, 1.83, 23.021], [7.538, 0.077, 24.128], [0.994, 1.83, 24.509], [10.126, 1.83, 23.033], [2.288, 3.577, 24.131], [6.337, 0.137, 20.45], [2.418, 5.382, 20.402], [9.007, 7.082, 22.736], [6.238, 5.329, 24.498], [2.288, 7.078, 24.132], [6.285, 7.077, 22.54], [1.037, 7.081, 22.548], [5.156, 3.676, 18.931], [3.758, 0.081, 22.734], [10.383, 5.275, 20.87], [8.588, 5.578, 17.127], [2.292, 0.078, 24.133], [7.943, 3.57, 18.882], [6.375, 6.964, 20.452], [5.084, 5.321, 20.9], [4.891, 8.923, 16.635], [5.104, 1.851, 20.84], [0.99, 5.333, 24.5], [0.035, 6.947, 18.882], [8.68, 5.331, 24.551], [4.872, 5.328, 23.023], [3.919, 5.303, 19.054], [6.242, 1.831, 24.495], [5.514, 8.806, 20.915], [3.801, 6.561, 14.282], [9.042, 5.391, 19.116], [10.415, 8.765, 20.886], [9.011, 0.078, 22.742], [1.036, 0.078, 22.552], [6.286, 0.078, 22.542], [0.33, 9.51, 15.886], [10.122, 5.332, 23.027], [0.708, 7.812, 14.762], [10.009, 3.393, 15.412], [8.628, 1.599, 14.93], [2.107, 8.825, 16.673], [9.928, 8.37, 12.521], [6.247, 7.549, 14.434], [2.594, 0.35, 18.628], [10.434, 1.888, 20.834], [3.729, 8.845, 18.2], [7.256, 2.898, 16.132], [5.786, 4.956, 15.15], [7.923, 10.143, 19.334], [4.637, 1.915, 17.017], [8.001, 7.318, 19.342], [9.458, 8.859, 17.033], [5.177, 2.408, 15.18], [2.427, 6.861, 15.764], [8.126, 4.85, 15.282], [5.11, 0.118, 18.912], [1.798, 2.637, 12.902], [2.962, 2.821, 15.157], [1.283, 3.165, 16.551], [6.687, 0.614, 14.93], [9.533, 10.322, 14.547], [9.049, 1.718, 19.004], [5.525, 9.407, 14.702]]}, "structure_after_r2SCAN": {"cell_angstrom": [10.5, 10.5, 30.0], "elements": "O O O O Si O Si O O O O O Si O O Si Si Si O Si Si O O O Si O Si O O Si O O O Si O O O O O Si Si O O Si O O O O O Si Si O O O O O O Si Si O Si O O O Si Si O O Si O O Si O O Hf Hf O O O O O O O O O Hf Hf O Hf O Hf Hf Hf Hf O O Hf O Hf O O O O O O O O Hf Hf O Hf Hf Hf O O O Hf O O O O O O Hf O Hf O O O O O O Hf Hf O O O Hf O O O O Hf Hf O O Pa O O O O O Pa O O O O O O Pa In Pa O O O Pa O O Pa In", "tags": "10110000110111101011100100001110110111110001000101110100000011100101001011211212112221121211122221221211121222221122222121121111121221211112221211111111111111111111111111", "positions_angstrom": [[4.384, 8.427, 10.261], [8.443, 6.073, 7.986], [4.696, 1.387, 10.386], [5.61, 10.128, 12.092], [9.724, 2.888, 8.468], [2.887, 0.908, 8.172], [4.263, 3.494, 7.14], [10.034, 6.24, 5.977], [8.896, 8.784, 9.154], [0.718, 9.252, 10.327], [4.219, 4.968, 6.473], [10.236, 6.435, 10.33], [3.412, 1.853, 9.462], [5.08, 5.914, 10.339], [0.98, 6.193, 12.675], [7.697, 0.242, 5.998], [1.23, 2.909, 11.471], [8.454, 5.959, 6.353], [7.334, 1.686, 11.402], [1.128, 5.952, 11.087], [10.531, 7.164, 13.548], [3.634, 6.554, 8.335], [2.22, 6.694, 6.171], [1.45, 4.395, 10.915], [1.938, 1.7, 7.086], [7.77, 4.581, 5.763], [6.352, 8.117, 6.257], [4.83, 7.526, 6.113], [7.765, 5.506, 10.44], [5.756, 1.27, 11.65], [1.708, 4.919, 16.115], [3.028, 2.708, 6.384], [6.138, 5.489, 12.649], [9.077, 5.653, 9.454], [8.655, 2.882, 7.28], [9.116, 1.783, 9.484], [4.193, 0.2, 14.463], [9.343, 6.293, 14.181], [10.109, 2.628, 11.607], [8.948, 1.6, 11.071], [7.491, 9.409, 8.641], [9.236, 10.458, 5.554], [0.541, 7.594, 8.071], [0.197, 9.652, 11.839], [6.641, 9.567, 5.525], [3.904, 3.24, 8.732], [10.012, 4.357, 9.102], [6.599, 9.894, 9.863], [6.643, 8.289, 7.84], [3.875, 6.904, 9.882], [6.448, 6.12, 11.197], [6.654, 7.737, 11.369], [7.672, 0.173, 7.632], [9.427, 0.171, 11.667], [0.144, 10.117, 7.839], [0.609, 8.67, 5.67], [5.844, 3.1, 6.969], [0.024, 8.908, 8.919], [0.727, 7.261, 6.471], [7.322, 1.73, 5.445], [5.581, 6.067, 14.108], [2.107, 1.991, 10.427], [2.44, 6.751, 10.591], [1.306, 0.767, 5.914], [0.179, 10.134, 6.208], [5.763, 8.995, 10.904], [0.671, 2.4, 7.887], [5.225, 2.137, 12.908], [3.73, 6.478, 6.737], [7.495, 7.1, 5.711], [1.44, 10.276, 12.681], [7.357, 3.101, 6.352], [8.384, 3.201, 13.79], [0.437, 3.298, 18.661], [8.035, 6.764, 24.066], [1.738, 3.299, 20.274], [1.462, 0.89, 15.532], [9.183, 1.515, 24.494], [8.061, 4.982, 20.579], [9.509, 3.266, 22.681], [0.517, -0.286, 18.865], [9.671, 0.952, 16.981], [3.933, 5.011, 24.491], [1.535, 3.262, 22.488], [1.496, 8.514, 24.446], [1.891, -0.214, 20.292], [9.812, 8.423, 18.93], [9.184, 8.513, 24.494], [6.956, 3.284, 20.35], [6.784, 3.267, 22.481], [2.519, 1.02, 13.826], [4.4, 1.577, 18.937], [1.657, 6.75, 20.399], [8.036, 3.265, 24.067], [3.939, 8.518, 24.49], [6.743, 8.516, 24.435], [5.375, 8.517, 22.96], [5.569, 6.682, 18.845], [10.627, 8.515, 22.972], [3.938, 1.515, 24.49], [3.022, 3.279, 18.45], [4.254, 3.265, 22.673], [2.901, 1.628, 20.484], [8.04, 1.519, 20.613], [3.387, 6.353, 17.765], [4.259, 6.765, 22.681], [2.889, 8.365, 20.052], [5.374, 1.517, 22.96], [8.038, -0.236, 24.067], [1.494, 1.516, 24.448], [10.626, 1.516, 22.973], [2.788, 3.263, 24.07], [6.778, -0.162, 20.38], [2.885, 5.096, 20.344], [9.508, 6.768, 22.675], [6.738, 5.016, 24.438], [2.788, 6.765, 24.071], [6.785, 6.763, 22.479], [1.537, 6.768, 22.487], [5.584, 3.382, 18.854], [4.258, -0.232, 22.674], [10.855, 4.954, 20.812], [8.897, 5.297, 17.148], [2.793, -0.236, 24.072], [8.385, 3.245, 18.855], [6.797, 6.664, 20.388], [5.536, 5.012, 20.826], [5.221, 8.712, 16.52], [5.549, 1.551, 20.778], [1.491, 5.019, 24.439], [0.464, 6.632, 18.841], [9.181, 5.018, 24.49], [5.372, 5.014, 22.962], [4.348, 5.022, 18.959], [6.742, 1.518, 24.434], [5.95, 8.513, 20.842], [4.007, 6.358, 14.271], [9.452, 5.089, 19.068], [10.902, 8.479, 20.826], [9.511, -0.235, 22.681], [1.537, -0.236, 22.491], [6.786, -0.236, 22.481], [0.641, 9.435, 15.974], [10.622, 5.018, 22.966], [0.986, 7.799, 14.73], [10.217, 3.204, 15.595], [8.895, 1.385, 14.944], [2.424, 8.634, 16.706], [10.07, 8.349, 12.551], [6.429, 7.435, 14.323], [3.083, 0.009, 18.615], [10.897, 1.557, 20.77], [4.178, 8.572, 18.142], [7.504, 2.697, 16.059], [6.082, 4.818, 15.094], [8.414, 9.861, 19.337], [4.836, 1.69, 16.908], [8.441, 7.031, 19.33], [9.823, 8.525, 17.016], [5.434, 2.278, 15.105], [2.644, 6.721, 15.746], [8.414, 4.674, 15.255], [5.605, -0.122, 18.799], [1.827, 2.638, 12.926], [3.269, 2.738, 15.063], [1.635, 3.018, 16.474], [6.896, 0.537, 14.732], [9.766, 10.092, 14.619], [9.51, 1.414, 19.006], [5.727, 9.3, 14.564]]}, "run_times": ["melt and quench of 2 cells with the learned potential PET-MAD, 64 runs (170 atoms): 4,447 to 6,312 s each on 4 vCPUs (AMD EPYC).", "r²SCAN relaxation, 128 runs (170 atoms): 335 to 3,341 s each on 16 vCPUs (AMD EPYC, Intel Xeon).", "HSE06 single point, 4 runs (170 atoms): 583 to 734 s each on 16 vCPUs (AMD EPYC)."]}